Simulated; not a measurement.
{"formula": "MoSi2", "space_group": "I4/mmm", "property": "the elastic constants, and the bulk, shear and Young's moduli, in a hybrid", "method": {"name": "small strains in a hybrid, starting from the crystal as relaxed in r²SCANh", "program": "dft", "run_in": "r²SCANh", "as_run": ["The DFT code strained the relaxed crystal in r²SCANh. Its stresses are corrected for a coarse k-mesh by runs of r²SCAN. r²SCAN has next to no gap there, so that correction is rough. With unscreened exchange a metal's shear constants may be further off."], "in_general": "The crystal is strained slightly along each independent direction, in the hybrid that relaxed it and its own magnetic order. Each cell's atoms are relaxed on a coarse k-mesh, and r²SCAN's change of stress on a fine one corrects for that, except in a magnetic or correlated insulator, or where a strain nearly closes r²SCAN's gap. The moduli are Hill's means at 0 K. The DFT code relaxes the crystal and each strained cell's atoms, and gives the stresses. Our own scripts combine them and fit the constants.", "caveats": ["Those differ slightly, which adds to the error of any difference between the runs, and can by itself fail a check."]}, "caution": "Some of these results are doubtful; see the notes after them.", "structure": {"cell": {"a": 3.193, "c": 7.796}, "sites": [["Mo", "2a", 0, 0, 0], ["Si", "4e", 0, 0, 0.3358]], "relaxed_in": "r²SCANh", "starting_structure": "a measured one from the Crystallography Open Database"}, "values": {"bulk_modulus_in_GPa": 229, "shear_modulus_in_GPa": 206, "Young's_modulus_in_GPa": 475}, "notes_on_the_results": {"notes": ["The DFT code strained the relaxed crystal in r²SCANh. Its stresses are corrected for a coarse k-mesh by runs of r²SCAN. r²SCAN has next to no gap there, so that correction is rough. With unscreened exchange a metal's shear constants may be further off.", "Elastic constants in GPa (atoms relaxed under strains of about 2%, x along a and y in the plane of a and b): C₁₁ = 441, C₁₂ = 118, C₁₃ = 96.0, C₃₃ = 563, C₄₄ = 223, C₆₆ = 212.", "A polycrystal, by Hill's mean: bulk modulus 229 GPa, shear modulus 206 GPa, Young's modulus 475 GPa, Poisson's ratio 0.15.", "With 864 k-points on the coarse mesh in place of 576, the bulk and shear moduli are 228 and 206 GPa, and single strains' stiffnesses move by up to 1%.", "Held at the hybrid's lattice and not its own, and with its atoms relaxed, r²SCAN gives a bulk modulus of 228 GPa and a shear modulus of 201 GPa."], "on_the_method": {"caveats": ["With 864 k-points on the coarse mesh in place of 576, the bulk and shear moduli are 228 and 206 GPa, and single strains' stiffnesses move by up to 1%."]}}, "run_times": {"this_calculation": ["r²SCAN relaxation in a fixed cell for the elastic constants, 5 runs (3 atoms, 23×23×23 k-mesh, 3 steps): 15 to 31 s each on 16 vCPUs, summing to 1.9 min.", "r²SCANh relaxation in a fixed cell for the elastic constants, 4 runs (3 atoms, 576 k-points): from 49 s (4 steps) to 2.0 min (2 steps) on 16 vCPUs, summing to 6.7 min.", "r²SCAN single point for the elastic constants, 8 runs (3 atoms): from 4 s (576 k-points) to 10 s (864 k-points) on 4 vCPUs, summing to 59 s.", "r²SCAN single point for the elastic constants, 4 runs (3 atoms, 23×23×23 k-mesh): 7 to 10 s each on 16 vCPUs, summing to 31 s.", "r²SCANh single point for the elastic constants, 4 runs (3 atoms, 864 k-points): 39 s to 1.7 min each on 16 vCPUs, summing to 4.0 min.", "Together these used 3.6 vCPU-hours."]}}